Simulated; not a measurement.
{"formula": "AlSb", "space_group": "F-43m", "property": "the optical frequencies, with the atoms that move in each", "method": {"name": "lattice dynamics at Γ, starting from the crystal as relaxed in HSEsol", "program": "our DFT code", "run_in": "HSEsol", "as_run": ["Our DFT code calculated the vibrations at Γ by perturbation theory in HSEsol, for the relaxed crystal."], "in_general": "The harmonic frequencies at the zone centre of the primitive cell are calculated in the ground state's own method and magnetic order, for a metal or an insulator. They leave out the longitudinal shift, anharmonicity and the rest of the zone, so they can't show that a crystal is stable. Against 15 or more crystals' measurements, r²SCAN's and HSE06's highest frequency was typically 2 or 3% off, more if soft. Our DFT code gives the force constants, or VASP the forces on displaced atoms, from which our own scripts take them. The scripts impose the crystal's symmetry and the acoustic sum rule, and find the modes."}, "notes": ["Our DFT code calculated the vibrations at Γ by perturbation theory in HSEsol, for the relaxed crystal."], "structure": {"cell": {"a": 6.131}, "sites": [["Al", "4a", 0, 0, 0], ["Sb", "4c", 0.25, 0.25, 0.25]], "relaxed_in": "HSEsol", "starting_structure": "a measured one from the Crystallography Open Database"}, "values": {"lowest_optical_vibration_at_Γ_in_cm⁻¹": 323, "highest_vibration_at_Γ_without_the_longitudinal_shift_in_cm⁻¹": 323}, "notes_on_the_results": {"notes": ["Optical vibrations at Γ in cm⁻¹: 323 (×3). Its kinetic energy is 82% Al and 18% Sb. In a polar crystal these are the transverse frequencies.", "Each element's frequency in cm⁻¹, if one of its atoms moved in every primitive cell, all in step, with the other atoms held, as a root mean square over sites and directions: Al 292 and Sb 138. The root mean square of all the frequencies at Γ, with the three acoustic ones as zero, is 228 cm⁻¹."]}, "run_times": {"this_calculation": ["Our DFT code, HSEsol DFPT Γ-point phonons with their ground state (2 atoms, 6×6×6 k-mesh): 21 s on 16 vCPUs (Intel Xeon)."]}}